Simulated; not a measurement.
{"formula": "Sr2PdPtO6", "space_group": "R-3", "property": "infrared spectrum", "method": {"name": "r²SCAN, from the harmonic vibrations at Γ and the Born charges", "program": "dft", "known_error": "In our tests of r²SCAN on 200 measured infrared and Raman lines of 41 crystals, half of the frequencies were within 1.6% and nine in ten within 7%, soft ones worst, but no intensity was compared with a measurement."}, "notes": ["By symmetry, the optical modes are 4Ag + 4Eg, seen in Raman spectra alone; and 5Au + 5Eu, seen in infrared spectra alone.", "Only a few kinds of bond are examined in naming a mode's motion, so it may also stretch others.", "The lines are at their harmonic, transverse frequencies. Stability away from Γ wasn't calculated. Intensities are areas, averaged over directions and for a mole of the formula as it's written. A relative one has the largest as 100, and is null where symmetry forbids the line. Brackets give the direction of the field that is absorbed. Only the main shares of the kinetic energy are given.", "The values leave out spin–orbit coupling."], "caution": "The crystal's structure or ground state is in some doubt; see the notes after the results.", "structure": {"cell": {"a": 5.715, "c": 13.176}, "sites": [["Sr", "6c", 0, 0, 0.2501], ["Pd", "3a", 0, 0, 0], ["Pt", "3b", 0, 0, 0.5], ["O", "18f", 0.0026, 0.4229, 0.2498]], "relaxed_in": "r²SCAN", "starting_structure": "a calculated one from the Alexandria database"}, "values": {"infrared_active_lines": 10, "strongest_line_cm-1": 554, "its_intensity_km_per_mol": 4554, "total_intensity_km_per_mol": 9819, "highest_polar_longitudinal_frequency_cm-1": 599, "lines": [{"frequency_cm-1": 72, "symmetry": "Au (∥ c)", "relative_intensity": 11, "raman_active": false, "kinetic_energy": "O 88%"}, {"frequency_cm-1": 74, "symmetry": "Eg", "relative_intensity": null, "raman_active": true, "kinetic_energy": "O 87%"}, {"frequency_cm-1": 87, "symmetry": "Eu (⊥ c)", "relative_intensity": 16, "raman_active": false, "kinetic_energy": "O 93%"}, {"frequency_cm-1": 130, "symmetry": "Ag", "relative_intensity": null, "raman_active": true, "kinetic_energy": "Sr 99%"}, {"frequency_cm-1": 130, "symmetry": "Au (∥ c)", "relative_intensity": 2, "raman_active": false, "kinetic_energy": "Sr 64%, Pt 25%"}, {"frequency_cm-1": 165, "symmetry": "Eu (⊥ c)", "relative_intensity": 2, "raman_active": false, "kinetic_energy": "Sr 54%, Pt 30%"}, {"frequency_cm-1": 177, "symmetry": "Eg", "relative_intensity": null, "raman_active": true, "kinetic_energy": "Sr 85%, O 15%"}, {"frequency_cm-1": 230, "symmetry": "Ag", "relative_intensity": null, "raman_active": true, "kinetic_energy": "O 99%"}, {"frequency_cm-1": 238, "symmetry": "Eu (⊥ c)", "relative_intensity": 19, "raman_active": false, "kinetic_energy": "Pd 60%, Pt 28%"}, {"frequency_cm-1": 245, "symmetry": "Au (∥ c)", "relative_intensity": 1, "raman_active": false, "kinetic_energy": "Pd 64%, Pt 33%"}, {"frequency_cm-1": 351, "symmetry": "Ag", "relative_intensity": null, "raman_active": true, "kinetic_energy": "O 100%"}, {"frequency_cm-1": 440, "symmetry": "Eg", "relative_intensity": null, "raman_active": true, "kinetic_energy": "O 97%"}, {"frequency_cm-1": 470, "symmetry": "Eu (⊥ c)", "relative_intensity": 18, "raman_active": false, "kinetic_energy": "O 86%"}, {"frequency_cm-1": 479, "symmetry": "Au (∥ c)", "relative_intensity": 5, "raman_active": false, "kinetic_energy": "O 97%"}, {"frequency_cm-1": 536, "symmetry": "Au (∥ c)", "relative_intensity": 43, "raman_active": false, "kinetic_energy": "O 92%", "motion": "stretches Pd–O and Pt–O"}, {"frequency_cm-1": 554, "symmetry": "Eu (⊥ c)", "relative_intensity": 100, "raman_active": false, "kinetic_energy": "O 93%", "motion": "stretches Pd–O and Pt–O"}, {"frequency_cm-1": 599, "symmetry": "Eg", "relative_intensity": null, "raman_active": true, "kinetic_energy": "O 100%", "motion": "stretches Pt–O and Pd–O"}, {"frequency_cm-1": 608, "symmetry": "Ag", "relative_intensity": null, "raman_active": true, "kinetic_energy": "O 100%", "motion": "stretches Pt–O and Pd–O"}]}, "ground_state": {"method": "r²SCAN", "program": "dft", "energy_above_hull_meV_per_atom": 55, "magnetic_order": "none"}, "notes_on_the_results": {"notes": ["In r²SCAN, a Born tensor on Pt differs from its transpose by over 8 e, as in very few of our runs. So the electrons may be near an instability, and these values far off.", "The Born charges, as means over directions and each element's atoms, are 2.53 for Sr, 4.56 for Pd, 2.68 for Pt and −2.05 for O. A line's dipole needn't follow from the mean Born charges, since their principal values run from −4.36 to −0.57 for O.", "The remaining notes are on the crystal's structure and ground state.", "The crystal's relaxation began in space group R3 with 10 atoms in the primitive cell, and ended within 0.03 Å of the higher symmetry of space group R-3.", "In r²SCAN, a gap as narrow as this crystal's is often half the real one, or less."]}, "run_times": {"this_property": ["r²SCAN DFPT Γ-point phonons, permittivity and Born charges with their ground state (10 atoms, 7×7×7 k-mesh, further k-points of its own for the field's response): 2.8 min on 16 vCPUs (Intel Xeon).", "r²SCAN DFPT Γ-point phonons with their ground state (10 atoms, 11×11×11 k-mesh): 3.6 min on 16 vCPUs (Intel Xeon).", "Together these used 1.7 vCPU-hours."]}}